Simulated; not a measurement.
{"formula": "AlVO4", "space_group": "Pnc2", "property": "spontaneous polarisation and its reversal", "method": {"name": "r²SCAN, by the Berry phase along a path from a relaxed non-polar structure, at 0 K", "program": "The DFT code, with our own scripts for that structure, the path, the branch and the barrier", "known_error": "No measurement tests this route's polarisation, but those of 22 ferroelectric phases were typically 28% from the measured ones in our tests."}, "notes": ["The polarisation by this route is the change from the reference, a non-polar structure halfway to the reversed crystal, on the one branch that the Berry phase follows over 7 points of a path from there to the crystal, which are interpolated and not relaxed. It is the charge that this route carries, and one that moves other atoms, or turns whole molecules, can give another size or the opposite sign.", "The reference was relaxed with its symmetry held, and is given with its own axes, origin and order of sites.", "The reference is the top of the path. Another route could be easier.", "The ideal field comes from the path's steepest slope of the energy against the polarisation, with the whole crystal turning over at once. Real crystals switch at far lower fields, by moving the walls between domains, if they don't break down first.", "Of three far references that were found, DFT was given only the two that a learned potential, PET-OMat, chose after relaxing each itself. No value here is the potential's.", "References were sought only in the crystal's primitive cell. An antipolar order that needs a larger cell wasn't tried, and could lie far lower, even below the crystal.", "The remaining notes are on the crystal's structure and ground state.", "In our tests on thirteen oxides of pentavalent V, the gap in r²SCAN was from 13% narrower than the measured one to 30% wider, and more often wider."], "caution": "Some of these results are doubtful; see the notes after them.", "structure": {"cell": {"a": 4.669, "b": 4.343, "c": 5.448}, "sites": [["Al", "2a", 0, 0, 0], ["V", "2b", 0.5, 0, 0.3435], ["O", "4c", 0.178, 0.2236, 0.2689], ["O", "4c", 0.3316, 0.7368, 0.5299]], "relaxed_in": "r²SCAN", "starting_structure": "a guess, made by putting other elements into a known structure and scaling its cell"}, "values": {"spontaneous_polarisation_μC_per_cm2": null, "switching_barrier_upper_bound_meV_per_atom": 356, "polar_well_depth_upper_bound_meV_per_atom": null, "ideal_switching_field_upper_bound_MV_per_cm": 233, "polarisation_by_this_route_μC_per_cm2": 60.7, "its_components_along_the_axes_μC_per_cm2": {"c": 60.7}, "quanta_between_branches_μC_per_cm2": {"c": 79.0}, "shifts_along_the_polarisation_Å": {"Al": -0.13, "V": 0.38, "O1": -0.03, "O2": 0.03}, "reference_band_gap_eV": 0.86, "reference_energy_above_the_crystal_meV_per_atom": 356, "reference_structure": {"space_group": "P2/c", "cell": {"a": 4.316, "b": 5.044, "c": 6.856, "beta": 126.33}, "sites": [["Al", "2e", 0, 0.0078, 0.25], ["V", "2b", 0.5, 0.5, 0], ["O", "2e", 0, 0.3508, 0.25], ["O", "2f", 0.5, 0.6317, 0.25], ["O", "4g", 0.2842, 0.1879, 0.0044]]}}, "ground_state": {"method": "r²SCAN", "program": "dft", "energy_above_hull_meV_per_atom": 60, "magnetic_order": "none"}, "notes_on_the_results": {"notes": ["The polarisation is given as this route's and not as the crystal's, since a path with a barrier of over 300 meV per atom doesn't show that a field could reverse the crystal.", "The shifts of the crystal's sites run from the reference to the crystal, and are measured from the mean of the O atoms. The largest shift in any direction is 1.09 Å, of Al.", "The path has a gap at every point that was calculated.", "Another reference, in space group Pmna, lies 376 meV per atom above the crystal. Its unrelaxed path's barrier is 376 meV per atom. By that route the polarisation would be 179 μC/cm² along +c, since other atoms end in other places, and so more or less charge is carried across the crystal.", "Another reference, in space group Pmna, lies 376 meV per atom above the crystal. Its unrelaxed path's barrier is 376 meV per atom. By that route the polarisation would be 137 μC/cm² along −c, since other atoms end in other places, and so more or less charge is carried across the crystal.", "The reference lies so high that it says little of how firmly the crystal is polar, and no depth is given for the polar well.", "The search went on to far references, which take a large shear, or a shift of over 1.2 Å for some atom or 0.56 Å as a root mean square. Their paths' values are printed only for comparison, since a real crystal may well not switch by so long a route.", "A far one, in space group P4/nbm, lies 313 meV per atom above the crystal. Its unrelaxed path's barrier is 436 meV per atom, and it carries 100 μC/cm².", "A far one, in space group P2_1/c, lies 287 meV per atom above the crystal. Its unrelaxed path's barrier is 463 meV per atom, and it carries 21.2 μC/cm².", "The remaining notes are on the crystal's structure and ground state.", "The crystal lies 60 meV per atom above another structure of this formula, one from the Materials Project in space group P-1."]}, "run_times": {"this_property": ["r²SCAN relaxation, 10 runs (12 atoms): from 6 s (150 k-points, 2 steps) to 14 s (96 k-points, 11 steps) on 4 vCPUs (AMD EPYC), summing to 93 s.", "r²SCAN relaxation, 4 runs (12 atoms, 2 steps): from 4 s (280 k-points) to 12 s (250 k-points) on 16 vCPUs, summing to 30 s.", "r²SCAN single point, 4 runs (12 atoms): from 7 s (336 k-points) to 9 s (360 k-points) on 4 vCPUs (AMD EPYC), summing to 32 s.", "r²SCAN single point with band energies, 4 runs (12 atoms): from 8 s (200 k-points, bands at 184 k-points) to 10 s (200 k-points, bands at 356 k-points) on 16 vCPUs (Intel Xeon), summing to 37 s.", "r²SCAN single point with band energies, 6 runs (12 atoms): from 5 s (200 k-points, bands at 4 k-points) to 13 s (180 k-points, bands at 5 k-points) on 4 vCPUs, summing to 55 s.", "r²SCAN single point with Berry-phase polarisation, 16 runs (12 atoms): from 8 s (810 k-points) to 25 s (720 k-points) on 16 vCPUs, summing to 4.4 min.", "r²SCAN single point with Berry-phase polarisation, 23 runs (12 atoms): from 11 s (336 k-points) to 32 s (720 k-points) on 4 vCPUs, summing to 7.0 min.", "The learned potential PET-OMat, screening of polarisation-switching paths (12 atoms, 3 paths): 39 s on 4 vCPUs (AMD EPYC).", "Together these used 2.2 vCPU-hours."]}}